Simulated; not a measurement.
{"material": "amorphous Na₂Si₂O₅", "defect": "Cr in place of Si", "method": "These results are calculated by density functional theory, in the hybrid HSE06 unless a key names another functional. The film is modelled by 6 periodic cells, with no surface, which were chosen from 8 for a low energy, a wide gap and few dangling bonds. First the learned potential PET-MAD-S 1.6 quenched them from the melt at about 70 K/ps, with springs to keep hot anions from pairing. r²SCAN then aged each by keeping whichever of over 100 local disturbances lowered it, and r²SCAN+rVV10 relaxed it to zero stress. Plain r²SCAN then relaxed its atoms once more. Each site is a random Si atom of a cell. The film only relaxes about the defect, and isn't melted or annealed with it, so an impurity that was there during growth may be bonded otherwise. Our plane-wave PAW DFT code relaxed each charge at fixed volume and spin, first in r²SCAN (500 eV) from distorted starts and from the neighbouring charges' structures, and then in HSE06 (450 eV) from the best of those, at the k-point (¼, ¼, ¼), with Γ too for the band edges. Spin–orbit coupling and zero-point motion are left out. Charged cells have Kumagai and Oba's correction, and vertical levels that of Gake et al., both in our own code, with the film's dielectric constants from perturbation theory in r²SCAN, at Γ in one to three of its cells.", "known_error": "In our tests, mostly on vacancies, H and main-group guests in oxides and nitrides, a site's thermodynamic level in HSE06 moved by 0.05 eV in VASP at the same structures (root mean square), by 0.2 in a cell four times as large, and by 0.2 with 60% more starts, which moved a mean of six sites by 0.1. Most hardly moved, and a few by 1 eV or more. Those starts moved HSE06's vertical levels by 0.4 eV, and formation energies in both HSE06 and r²SCAN by 0.2, apart from two sites in Si₃N₄. Where we compared them, HSE06's gaps of such cells lay from about 1.5 eV under measured ones (SiO₂ and AlN) to about 1 over (Nb₂O₅), so whether a level near an edge is in a real film's gap isn't settled.", "check_against_measurements": "In HSE06, eleven vertical levels in amorphous oxides were 0.9 eV from measured absorption, photoemission and detrapping energies (root mean square), which misses our bar of 0.6, though an absorption also has the attraction that these leave out. The error in a change was 1.2 eV, against 2.1 for predicting none. HSE06's thermodynamic levels in two silicate glasses failed against redox potentials in melts: under 80% of pairs were in order, and changes were worse than predicting none. A melt compensates each charge and these cells don't, and the errors follow the defect's charge, by about 1 eV for each unit.", "warnings": ["Some of these results are doubtful; see the notes after them."], "definitions": "A level is the Fermi level at which two relaxed charges are equal in energy, whatever barrier lies between them. A vertical level keeps the atoms of its first charge, and has no attraction between electron and hole. Each method's edges are its own highest filled and lowest empty levels of the same cell with nothing added. They can be tail states, and they and the film's own traps can lie on the miscoordinated atoms that a fast quench leaves. U is the level at which a charge gains an electron less that at which it loses one. It is given only at sites where every carrier is on or beside the defect, and the spin on the Cr changes in both steps with no bond between anions made or broken, so its mean needn't be the difference of the mean levels. A carrier counts as spread if under about half of it lies in a sphere of 15 atoms' volume. So small a cell can't hold a shallow, hydrogen-like state. A state with no unpaired electron is spin-restricted. Each method has its own state of each charge, which is the lowest that it found, except that one with a spread carrier has to be 0.7 eV lower to count, and one with a carrier trapped elsewhere 0.5 eV. Charges that weren't tried can be lower, as the film itself can trap further carriers. A bond is any contact within 0.45 Å of the covalent radii's sum that no third atom bridges at over 80°. Formation energies have the Fermi level at the method's own valence edge, and exchange atoms with bcc Cr and Si. They leave out what the glass itself gained, where undoing the defect shows a gain. If the Cr held all the change, its formal valence would be the charge plus 4. An atom's spin or share is that in its Voronoi cell.", "charges_tried": ["+2", "+1", "0", "−1", "−2"], "site": "4 of 6", "place_angstrom": [6.64, 1.77, 9.39], "bonds_of_the_Si_that_was_there_in_r2scan": "O at 1.57, O at 1.65, O at 1.65, O at 1.66 Å", "the_host_cells_atoms_by_number_of_bonds_in_r2scan": {"Na": {"3": 2, "4": 4, "5": 11, "6": 4, "7": 3}, "O": {"2": 6, "3": 26, "4": 25, "5": 3}, "Si": {"4": 23, "5": 1}}, "structure_before_relaxing_made_from_the_r2scan_host": {"lattice_angstrom": [[11.979, -0.107, 0.102], [-0.11, 11.663, -0.756], [0.1, -0.754, 10.701]], "positions_angstrom": {"Na1": [10.06, 8.78, 4.88], "Na2": [3.01, 3.9, 7.26], "Na3": [8.87, 1.45, 6.38], "Na4": [2.79, -0.72, 6.94], "Na5": [0.81, 0.96, 9.03], "Na6": [0.35, 2.75, 1.32], "Na7": [8.26, 4.17, 7.59], "Na8": [4.36, 3.99, 1.01], "Na9": [5.95, 9.19, 5.97], "Na10": [5.93, 3.46, 3.63], "Na11": [4.58, 9.47, 8.42], "Na12": [6.23, 9.68, 1.9], "Na13": [5.85, 2.31, 6.67], "Na14": [-0.14, 7.69, 1.16], "Na15": [5.5, 5.45, 6.14], "Na16": [10.51, 7.25, 8.48], "Na17": [10.69, 4.93, 2.88], "Na18": [8.75, 2.42, 1.41], "Na19": [1.35, 10.47, -0.29], "Na20": [11.74, 0.45, 2.73], "Na21": [11.02, 4.67, 9.72], "Na22": [2.39, 4.93, 2.98], "Na23": [3.9, 8.23, 4.08], "Na24": [8.61, 9.91, 6.82], "O25": [7.21, 0.75, 10.57], "O26": [9.81, 11.14, 5.2], "O27": [2.82, 2.3, 9.33], "O28": [6.65, 10.34, 8.09], "O29": [8.81, 7.08, 3.24], "O30": [7.63, 1.98, 8.19], "O31": [7.61, 3.11, 5.49], "O32": [0.32, 2.95, 9.92], "O33": [3.77, 0.68, 5.04], "O34": [5.17, 1.22, 8.88], "O35": [2.49, 10.08, 3.59], "O36": [5.2, 4.11, 7.92], "O37": [1.27, 9.04, 7.24], "O38": [7.43, 10.7, -0.05], "O39": [3.94, -0.12, 2.51], "O40": [5.6, 7.64, 9.91], "O41": [11.76, 10.46, 8.97], "O42": [-0.06, 2.94, 3.5], "O43": [8.32, 3.89, 3.02], "O44": [3.04, -0.36, 9.18], "O45": [4.33, 3.3, 5.3], "O46": [4.82, 5.25, 2.79], "O47": [2.55, 6.84, 7.8], "O48": [1.67, 0.9, 1.46], "O49": [9.1, 10.98, 8.84], "O50": [0.27, 8.79, 4.18], "O51": [10.59, 8.97, 7.1], "O52": [7.96, 8.37, 5.36], "O53": [8.16, 7.83, 9.18], "O54": [2.13, 4.8, 9.23], "O55": [4.75, 5.17, 10.37], "O56": [0.64, 6.38, 3.09], "O57": [6.32, 3.17, 10.19], "O58": [0.54, 9.81, 1.71], "O59": [1.88, 2.41, 5.31], "O60": [11.37, 6.59, 5.56], "O61": [3.71, 8.85, 6.36], "O62": [6.17, 7.38, 3.71], "O63": [8.19, 8.51, 1.17], "O64": [10.05, 9.18, 10.45], "O65": [0.26, 4.26, 5.9], "O66": [2.0, 7.21, 5.28], "O67": [9.77, 6.29, 0.89], "O68": [10.52, 0.94, 0.97], "O69": [7.03, 6.24, 1.5], "O70": [6.13, 7.31, 7.34], "O71": [2.17, 4.29, 0.93], "O72": [7.05, 5.53, 9.14], "O73": [5.1, 10.18, 3.71], "O74": [2.99, 7.13, 10.35], "O75": [0.46, 6.87, 9.61], "O76": [10.3, 5.19, 7.61], "O77": [9.89, 4.49, 5.06], "O78": [3.38, 2.36, 3.03], "O79": [4.04, 1.73, 0.57], "O80": [4.74, 7.66, 1.61], "O81": [12.28, -0.51, 7.29], "O82": [11.4, 1.66, 6.0], "O83": [7.55, 5.63, 5.01], "O84": [12.2, 11.25, 3.94], "Si85": [6.73, 7.11, 8.76], "Si86": [8.43, 9.39, -0.15], "Si87": [4.41, 7.48, 0.02], "Si88": [3.35, 2.24, 4.68], "Si89": [1.92, 6.42, 9.26], "Si90": [0.32, 2.86, 5.03], "Si91": [3.16, 1.19, 1.85], "Si92": [3.84, 11.02, 3.31], "Si93": [8.52, 6.92, 1.62], "Si94": [10.92, 5.12, 6.16], "Si95": [1.83, 3.43, 10.12], "Si96": [8.35, 4.19, 4.58], "Si97": [3.75, 0.97, 9.65], "Si98": [0.58, 7.19, 4.44], "Si99": [5.8, 4.47, 9.32], "Si100": [2.41, 8.01, 6.68], "Si101": [11.39, 0.02, 5.98], "Si102": [7.5, 10.91, 9.28], "Si103": [10.37, 10.7, 9.85], "Si104": [5.69, 6.5, 2.39], "Si105": [7.66, 7.16, 4.43], "Si106": [11.87, 9.79, 7.44], "Si107": [0.89, 9.98, 3.22], "Cr108": [6.64, 1.77, 9.39]}}, "gap_in_hse06_ev": 5.27, "gap_in_r2scan_ev": 4.22, "levels": [{"charges": "+2/+1", "above_valence_edge_in_hse06_ev": 0.01, "below_conduction_edge_in_hse06_ev": 5.26, "above_valence_edge_in_r2scan_ev": -0.94, "notes_on_hse06": ["Here a carrier lies mainly on the film's atoms beyond the defect's first neighbours at charge +2, in a trap that the film has anyway or that the defect made."]}, {"charges": "+1/0", "above_valence_edge_in_hse06_ev": 1.33, "below_conduction_edge_in_hse06_ev": 3.94, "above_valence_edge_in_r2scan_ev": 0.95}, {"charges": "0/−1", "above_valence_edge_in_hse06_ev": 3.17, "below_conduction_edge_in_hse06_ev": 2.1, "above_valence_edge_in_r2scan_ev": 2.73}, {"charges": "−1/−2", "above_valence_edge_in_hse06_ev": 5.18, "below_conduction_edge_in_hse06_ev": 0.08, "above_valence_edge_in_r2scan_ev": 4.52}], "vertical_levels": [{"from_charge": "+1", "to_charge": "0", "above_valence_edge_in_hse06_ev": 2.82, "below_conduction_edge_in_hse06_ev": 2.45}, {"from_charge": "0", "to_charge": "+1", "above_valence_edge_in_hse06_ev": -0.06, "below_conduction_edge_in_hse06_ev": 5.32, "notes_on_hse06": ["Here it lies within the valence band."]}, {"from_charge": "0", "to_charge": "−1", "above_valence_edge_in_hse06_ev": 5.35, "below_conduction_edge_in_hse06_ev": -0.08, "notes_on_hse06": ["Here it lies within the conduction band."]}, {"from_charge": "−1", "to_charge": "0", "above_valence_edge_in_hse06_ev": 1.18, "below_conduction_edge_in_hse06_ev": 4.09}, {"from_charge": "−2", "to_charge": "−1", "above_valence_edge_in_hse06_ev": 3.42, "below_conduction_edge_in_hse06_ev": 1.85}], "u_by_charge_in_hse06_ev": {"0": 1.84, "−1": 2.01}, "states_in_hse06": [{"charge": "+2", "unpaired_electrons": 2, "carriers": "some trapped elsewhere in the film", "lowest_of_the_charges_tried_at_fermi_levels": "below 0.01 eV", "formation_energy_in_r2scan_ev": 3.15, "correction_included_in_hse06_ev": 1.07, "bonds_of_the_added_Cr": "O at 1.55, O at 1.80, O at 1.85, O at 1.87, O at 1.95 Å", "shortest_new_or_shortened_unbridged_contacts_between_the_films_cations": ["Na22–Na23 at 3.51 Å"], "atoms_with_most_spin": [{"atom": "Cr108", "spin": 1.07}, {"atom": "O71", "spin": 0.54, "from_the_added_atom_angstrom": 5.4, "bonds": "Si at 1.60, Na at 2.27, Na at 2.47, Na at 2.65 Å"}, {"atom": "O32", "spin": 0.47, "from_the_added_atom_angstrom": 6.0, "bonds": "Si at 1.61, Na at 2.27, Na at 2.33, Na at 2.45 Å"}, {"atom": "O30", "spin": -0.15, "from_the_added_atom_angstrom": 1.5, "bonds": "Cr at 1.55, Na at 2.45, Na at 2.68 Å"}], "other_minima": [{"uncorrected_energy_over_this_in_hse06_ev": 0.77, "unpaired_electrons": 0, "carriers": "on or beside the defect"}], "unpaired_electrons_tried_in_either_method": [0, 2], "starts": {"HSE06": 2, "r²SCAN": 15}, "largest_force_ev_per_angstrom": 0.016, "relaxed_positions_of_atoms_that_moved_over_0.15_angstrom": {"Na2": [2.8, 4.44, 6.91], "Na3": [8.81, 1.47, 5.9], "Na4": [2.66, -0.72, 6.83], "Na5": [0.96, 0.73, 9.73], "Na6": [0.49, 2.84, 1.64], "Na7": [8.44, 4.31, 7.73], "Na8": [4.88, 3.83, 0.97], "Na9": [5.86, 9.38, 5.58], "Na10": [5.79, 3.45, 3.82], "Na11": [4.7, 9.62, 8.27], "Na12": [6.1, 9.73, 1.83], "Na13": [5.38, 2.63, 6.64], "Na15": [5.52, 6.23, 6.49], "Na17": [10.43, 5.07, 3.08], "Na18": [9.21, 2.49, 2.01], "Na19": [1.43, 10.22, -0.26], "Na20": [11.89, 0.3, 2.65], "Na21": [11.07, 4.76, 9.94], "Na22": [2.63, 5.03, 3.06], "Na23": [3.81, 8.22, 3.96], "Na24": [8.56, 9.83, 6.96], "O25": [7.68, 1.12, 10.87], "O28": [6.6, 11.22, 8.56], "O29": [8.78, 7.0, 3.36], "O30": [7.85, 1.73, 8.14], "O31": [7.37, 3.19, 5.76], "O32": [0.49, 3.06, 10.29], "O33": [3.52, 0.7, 4.87], "O34": [5.15, 1.38, 8.59], "O36": [4.95, 4.47, 7.79], "O38": [7.53, 10.84, 0.2], "O39": [3.86, -0.24, 2.36], "O40": [5.68, 7.68, 10.18], "O41": [11.82, 10.28, 8.99], "O42": [-0.83, 2.91, 3.41], "O43": [8.11, 3.99, 3.32], "O44": [3.13, -0.34, 8.99], "O45": [3.81, 3.35, 5.18], "O48": [1.79, 0.99, 1.2], "O49": [9.17, 10.91, 8.98], "O50": [0.22, 8.63, 4.1], "O52": [7.87, 8.49, 5.33], "O53": [8.25, 7.91, 9.49], "O56": [0.66, 6.21, 3.08], "O57": [6.44, 3.24, 9.77], "O59": [1.5, 2.31, 4.32], "O60": [11.33, 6.45, 5.52], "O61": [3.75, 8.73, 6.26], "O63": [8.25, 8.64, 1.43], "O64": [10.15, 9.25, 10.71], "O65": [0.23, 4.13, 5.7], "O68": [10.78, 1.0, 0.89], "O70": [6.28, 8.06, 7.66], "O72": [6.95, 5.72, 8.91], "O76": [10.59, 5.12, 7.77], "O77": [9.7, 4.38, 5.42], "O78": [3.61, 2.3, 2.78], "O79": [4.24, 1.63, 0.36], "O80": [4.64, 7.57, 1.72], "O83": [7.52, 5.77, 5.32], "O84": [12.05, 11.09, 3.97], "Si85": [6.78, 7.36, 8.96], "Si86": [8.53, 9.51, 0.11], "Si88": [3.11, 2.22, 4.36], "Si90": [-0.01, 2.79, 4.76], "Si91": [3.29, 1.14, 1.64], "Si92": [3.71, 11.02, 3.21], "Si95": [2.02, 3.49, 10.06], "Si96": [8.15, 4.27, 4.87], "Si97": [3.84, 0.97, 9.48], "Si99": [5.75, 4.58, 9.13], "Si102": [7.74, 11.21, 9.7], "Si103": [10.52, 10.66, 9.92], "Cr108": [6.81, 1.5, 9.26]}}, {"charge": "+1", "unpaired_electrons": 1, "carriers": "on or beside the defect", "lowest_of_the_charges_tried_at_fermi_levels": "above 0.01 eV and below 1.33 eV", "formation_energy_in_r2scan_ev": 2.21, "correction_included_in_hse06_ev": 0.3, "bonds_of_the_added_Cr": "O at 1.55, O at 1.77, O at 1.84, O at 1.87, O at 1.97 Å", "shortest_new_or_shortened_unbridged_contacts_between_the_films_cations": ["Na22–Na23 at 3.58 Å"], "atoms_with_most_spin": [{"atom": "Cr108", "spin": 1.05}, {"atom": "O30", "spin": -0.14, "from_the_added_atom_angstrom": 1.6, "bonds": "Cr at 1.55, Na at 2.46, Na at 2.73 Å"}], "unpaired_electrons_tried_in_either_method": [1], "starts": {"HSE06": 2, "r²SCAN": 10}, "largest_force_ev_per_angstrom": 0.017, "relaxed_positions_of_atoms_that_moved_over_0.15_angstrom": {"Na2": [2.87, 4.21, 7.11], "Na3": [8.84, 1.45, 5.99], "Na5": [0.67, 1.06, 8.99], "Na7": [8.37, 4.36, 7.67], "Na8": [4.52, 3.94, 0.95], "Na9": [5.85, 9.29, 5.59], "Na10": [5.8, 3.45, 3.72], "Na11": [4.69, 9.62, 8.3], "Na12": [6.1, 9.73, 1.8], "Na13": [5.53, 2.58, 6.67], "Na15": [5.47, 6.11, 6.43], "Na17": [10.56, 5.03, 3.01], "Na18": [9.13, 2.53, 1.88], "Na22": [2.54, 5.01, 2.9], "Na23": [3.77, 8.21, 3.96], "Na24": [8.57, 9.82, 6.97], "O25": [7.64, 1.1, 10.91], "O28": [6.57, 11.2, 8.59], "O30": [7.74, 1.75, 8.18], "O31": [7.48, 3.18, 5.75], "O33": [3.66, 0.68, 4.93], "O34": [5.08, 1.39, 8.67], "O36": [5.04, 4.41, 7.82], "O38": [7.56, 10.83, 0.19], "O40": [5.66, 7.71, 10.16], "O42": [-0.58, 2.91, 3.39], "O43": [8.1, 3.95, 3.26], "O44": [3.12, -0.38, 9.01], "O45": [3.98, 3.32, 5.26], "O53": [8.22, 7.93, 9.43], "O57": [6.41, 3.23, 9.89], "O59": [1.61, 2.26, 4.68], "O63": [8.29, 8.62, 1.38], "O64": [10.17, 9.23, 10.6], "O65": [0.22, 4.15, 5.75], "O70": [6.23, 7.95, 7.62], "O72": [6.98, 5.7, 8.98], "O76": [10.47, 5.16, 7.69], "O77": [9.76, 4.44, 5.25], "O78": [3.58, 2.31, 2.87], "O79": [4.13, 1.66, 0.4], "O83": [7.53, 5.73, 5.28], "O84": [12.05, 11.13, 3.93], "Si85": [6.76, 7.34, 8.95], "Si86": [8.55, 9.5, 0.07], "Si88": [3.2, 2.21, 4.48], "Si90": [0.08, 2.8, 4.82], "Si91": [3.25, 1.16, 1.72], "Si96": [8.2, 4.25, 4.8], "Si99": [5.77, 4.57, 9.2], "Si102": [7.73, 11.21, 9.7], "Cr108": [6.73, 1.51, 9.33]}}, {"charge": "0", "unpaired_electrons": 2, "carriers": "on or beside the defect", "lowest_of_the_charges_tried_at_fermi_levels": "above 1.33 eV and below 3.17 eV", "formation_energy_in_r2scan_ev": 3.16, "bonds_of_the_added_Cr": "O at 1.65, O at 1.81, O at 1.87, O at 1.87, O at 2.20 Å", "atoms_with_most_spin": [{"atom": "Cr108", "spin": 1.89}], "other_minima": [{"uncorrected_energy_over_this_in_hse06_ev": 0.16, "unpaired_electrons": 2}], "unpaired_electrons_tried_in_either_method": [0, 2], "starts": {"HSE06": 2, "r²SCAN": 14}, "largest_force_ev_per_angstrom": 0.011, "relaxed_positions_of_atoms_that_moved_over_0.15_angstrom": {"Na2": [2.96, 4.01, 7.15], "Na3": [8.78, 1.39, 6.12], "Na5": [0.52, 1.13, 8.96], "Na7": [8.35, 4.08, 7.71], "Na8": [4.51, 3.96, 0.91], "Na9": [5.86, 9.27, 5.67], "Na11": [4.72, 9.59, 8.32], "Na12": [6.14, 9.71, 1.77], "Na13": [5.72, 2.48, 6.7], "Na15": [5.55, 5.87, 6.31], "Na18": [8.92, 2.58, 1.56], "Na22": [2.51, 4.96, 2.89], "O25": [7.48, 0.92, 10.88], "O27": [2.6, 2.21, 9.26], "O28": [6.63, 10.95, 8.35], "O30": [7.66, 1.79, 8.07], "O32": [0.26, 3.06, 10.02], "O34": [4.94, 1.29, 8.66], "O36": [5.08, 4.33, 7.82], "O38": [7.51, 10.73, 0.08], "O40": [5.66, 7.68, 10.07], "O42": [-0.23, 2.93, 3.47], "O43": [8.26, 4.0, 3.13], "O57": [6.37, 3.21, 9.95], "O59": [1.79, 2.32, 5.1], "O70": [6.17, 7.76, 7.51], "O72": [7.01, 5.63, 8.99], "O83": [7.6, 5.72, 5.17], "Si85": [6.75, 7.25, 8.86], "Si97": [3.63, 0.94, 9.56], "Si102": [7.65, 11.09, 9.55], "Cr108": [6.62, 1.47, 9.31]}}, {"charge": "−1", "unpaired_electrons": 3, "carriers": "on or beside the defect", "lowest_of_the_charges_tried_at_fermi_levels": "above 3.17 eV and below 5.18 eV", "formation_energy_in_r2scan_ev": 5.89, "correction_included_in_hse06_ev": 0.22, "bonds_of_the_added_Cr": "O at 1.76, O at 1.85, O at 1.95, O at 2.04 Å", "atoms_with_most_spin": [{"atom": "Cr108", "spin": 2.77}], "other_minima": [{"uncorrected_energy_over_this_in_hse06_ev": 0.45, "unpaired_electrons": 3}], "unpaired_electrons_tried_in_either_method": [1, 3], "starts": {"HSE06": 3, "r²SCAN": 16}, "largest_force_ev_per_angstrom": 0.033, "relaxed_positions_of_atoms_that_moved_over_0.15_angstrom": {"Na1": [9.89, 9.04, 4.84], "Na2": [2.68, 4.01, 7.24], "Na3": [8.53, 1.06, 5.95], "Na4": [2.83, -0.4, 6.92], "Na5": [0.37, 1.17, 8.85], "Na6": [0.34, 2.55, 1.37], "Na7": [8.49, 4.07, 7.93], "Na8": [4.25, 3.82, 0.87], "Na9": [5.8, 9.77, 5.86], "Na10": [6.39, 2.76, 3.0], "Na11": [4.67, 9.37, 8.62], "Na12": [7.0, 9.62, 2.82], "Na14": [0.02, 7.48, 1.37], "Na15": [5.49, 4.76, 5.24], "Na17": [10.79, 4.94, 3.12], "Na18": [9.0, 2.66, 1.63], "Na19": [0.83, 10.26, -0.3], "Na20": [11.46, 0.03, 2.79], "Na21": [11.08, 4.83, 9.92], "Na22": [2.08, 4.68, 2.96], "Na23": [3.97, 8.11, 4.17], "Na24": [8.09, 9.83, 7.33], "O25": [7.28, 0.72, 12.01], "O26": [10.01, 11.37, 4.44], "O27": [2.58, 2.49, 9.25], "O28": [6.13, 10.99, 9.18], "O29": [8.87, 6.91, 3.42], "O30": [7.08, 0.28, 7.45], "O31": [7.86, 3.18, 5.94], "O32": [0.13, 3.0, 10.1], "O33": [3.45, 0.43, 4.78], "O34": [4.53, 1.01, 8.46], "O35": [2.53, 9.71, 3.24], "O36": [4.84, 4.37, 7.35], "O37": [0.91, 9.08, 7.3], "O38": [7.34, 10.45, 0.45], "O39": [3.9, -0.27, 2.29], "O40": [5.53, 7.39, 9.91], "O41": [11.35, 10.66, 8.89], "O42": [0.23, 3.25, 3.53], "O43": [8.41, 3.89, 3.38], "O44": [2.23, -0.13, 9.06], "O45": [4.88, 2.66, 4.74], "O46": [5.24, 4.71, 2.67], "O47": [2.51, 7.17, 8.04], "O48": [1.48, 0.58, 1.48], "O49": [8.67, 11.14, 9.34], "O50": [0.25, 8.83, 4.35], "O51": [10.24, 9.13, 7.08], "O52": [7.71, 8.58, 5.04], "O53": [8.18, 7.66, 9.51], "O54": [1.73, 4.91, 9.14], "O55": [4.88, 4.83, 10.03], "O56": [0.72, 6.41, 3.34], "O57": [6.54, 2.99, 8.9], "O58": [0.22, 9.65, 1.83], "O59": [2.26, 2.74, 5.21], "O60": [11.5, 6.63, 5.85], "O61": [3.53, 9.19, 6.58], "O62": [6.17, 6.98, 3.69], "O63": [8.52, 8.39, 1.42], "O64": [9.98, 9.29, 10.57], "O65": [0.46, 4.3, 6.06], "O66": [2.05, 7.36, 5.49], "O67": [10.0, 6.12, 1.16], "O68": [10.5, 1.03, 1.11], "O69": [7.28, 6.09, 1.46], "O70": [6.43, 8.21, 7.61], "O71": [2.13, 4.52, 0.85], "O72": [6.88, 5.61, 8.55], "O74": [3.03, 6.77, 10.51], "O75": [0.47, 7.14, 9.82], "O76": [10.48, 5.16, 7.83], "O77": [10.06, 4.53, 5.27], "O78": [3.18, 2.18, 2.79], "O79": [3.68, 1.62, 0.33], "O80": [4.81, 7.06, 1.53], "O81": [11.96, -0.45, 7.21], "O82": [11.8, 1.71, 5.9], "O83": [7.7, 5.71, 5.35], "O84": [12.59, 11.24, 3.95], "Si86": [8.45, 9.32, 0.1], "Si87": [4.47, 7.06, -0.05], "Si88": [3.5, 2.03, 4.39], "Si89": [1.86, 6.52, 9.39], "Si90": [0.62, 3.02, 5.03], "Si91": [2.98, 0.97, 1.68], "Si92": [3.76, 10.81, 3.07], "Si93": [8.73, 6.78, 1.79], "Si94": [11.09, 5.12, 6.37], "Si95": [1.63, 3.54, 10.11], "Si96": [8.47, 4.24, 4.93], "Si97": [3.26, 0.98, 9.45], "Si98": [0.63, 7.25, 4.67], "Si99": [5.73, 4.38, 8.65], "Si100": [2.28, 8.27, 6.86], "Si101": [11.55, 0.11, 5.73], "Si102": [7.26, 11.14, 10.31], "Si103": [10.14, 10.84, 9.99], "Si104": [5.89, 6.09, 2.32], "Si106": [11.55, 9.92, 7.41], "Cr108": [6.33, 0.97, 8.89]}}, {"charge": "−2", "unpaired_electrons": 4, "carriers": "on or beside the defect", "lowest_of_the_charges_tried_at_fermi_levels": "above 5.18 eV", "formation_energy_in_r2scan_ev": 10.41, "correction_included_in_hse06_ev": 1.03, "bonds_of_the_added_Cr": "O at 1.89, O at 2.01, O at 2.10, O at 2.19 Å", "atoms_with_most_spin": [{"atom": "Cr108", "spin": 3.66}], "other_minima": [{"uncorrected_energy_over_this_in_hse06_ev": 0.29, "unpaired_electrons": 4}, {"uncorrected_energy_over_this_in_hse06_ev": 0.98, "unpaired_electrons": 4, "carriers": "some trapped elsewhere in the film"}, {"uncorrected_energy_over_this_in_hse06_ev": 0.98, "unpaired_electrons": 2, "carriers": "some trapped elsewhere in the film"}], "unpaired_electrons_tried_in_either_method": [0, 2, 4], "starts": {"HSE06": 5, "r²SCAN": 27}, "largest_force_ev_per_angstrom": 0.031, "relaxed_positions_of_atoms_that_moved_over_0.15_angstrom": {"Na1": [9.89, 9.07, 4.84], "Na2": [2.72, 3.91, 7.26], "Na3": [8.53, 1.04, 5.94], "Na4": [2.95, -0.37, 6.95], "Na5": [0.36, 1.12, 8.92], "Na6": [0.38, 2.57, 1.37], "Na7": [8.47, 4.05, 7.92], "Na8": [4.29, 3.82, 0.75], "Na9": [5.94, 9.96, 5.82], "Na10": [6.38, 2.78, 2.99], "Na12": [7.05, 9.66, 2.81], "Na13": [5.83, 2.13, 6.67], "Na14": [-0.02, 7.54, 1.33], "Na15": [5.53, 4.74, 5.26], "Na17": [10.8, 4.93, 3.08], "Na18": [9.03, 2.65, 1.6], "Na19": [0.95, 10.37, -0.37], "Na20": [11.53, 0.07, 2.81], "Na21": [11.08, 4.84, 9.87], "Na22": [2.17, 4.69, 2.92], "Na23": [4.06, 8.19, 4.31], "Na24": [8.08, 9.95, 7.38], "O25": [7.32, 0.7, 12.09], "O26": [10.07, 11.39, 4.4], "O27": [2.49, 2.42, 9.21], "O28": [6.15, 10.95, 9.26], "O29": [8.88, 6.85, 3.37], "O30": [7.12, 0.2, 7.35], "O31": [7.86, 3.18, 5.92], "O32": [0.09, 3.0, 10.1], "O33": [3.47, 0.44, 4.73], "O34": [4.4, 0.95, 8.3], "O35": [2.58, 9.71, 3.23], "O36": [4.83, 4.43, 7.34], "O37": [0.89, 9.05, 7.25], "O38": [7.38, 10.45, 0.53], "O39": [3.93, -0.26, 2.25], "O40": [5.5, 7.45, 9.86], "O41": [11.36, 10.6, 8.9], "O42": [0.25, 3.25, 3.51], "O43": [8.42, 3.89, 3.36], "O44": [2.2, -0.23, 9.16], "O45": [4.93, 2.66, 4.76], "O46": [5.18, 4.72, 2.6], "O47": [2.48, 7.14, 8.0], "O48": [1.53, 0.64, 1.51], "O49": [8.7, 11.08, 9.41], "O51": [10.22, 9.13, 7.06], "O52": [7.73, 8.57, 4.95], "O53": [8.16, 7.71, 9.49], "O54": [1.73, 4.88, 9.13], "O55": [4.88, 4.89, 9.99], "O56": [0.72, 6.4, 3.28], "O57": [6.55, 3.08, 8.9], "O58": [0.29, 9.69, 1.78], "O59": [2.3, 2.77, 5.16], "O60": [11.49, 6.62, 5.78], "O61": [3.51, 9.16, 6.53], "O62": [6.17, 6.94, 3.66], "O63": [8.51, 8.34, 1.4], "O64": [10.01, 9.24, 10.62], "O65": [0.48, 4.31, 6.04], "O66": [2.04, 7.34, 5.45], "O67": [9.98, 6.08, 1.11], "O68": [10.56, 1.0, 1.12], "O69": [7.26, 6.05, 1.43], "O70": [6.44, 8.27, 7.55], "O71": [2.13, 4.46, 0.82], "O72": [6.88, 5.68, 8.5], "O74": [3.01, 6.79, 10.48], "O75": [0.45, 7.1, 9.79], "O76": [10.48, 5.17, 7.78], "O77": [10.08, 4.5, 5.24], "O78": [3.28, 2.21, 2.76], "O79": [3.71, 1.63, 0.27], "O80": [4.83, 7.11, 1.49], "O81": [11.95, -0.45, 7.22], "O82": [11.87, 1.71, 5.89], "O83": [7.73, 5.71, 5.33], "O84": [12.65, 11.22, 3.97], "Si85": [6.73, 7.29, 8.73], "Si86": [8.45, 9.31, 0.12], "Si87": [4.47, 7.12, -0.09], "Si88": [3.55, 2.05, 4.37], "Si90": [0.66, 3.03, 5.01], "Si91": [3.04, 1.01, 1.65], "Si92": [3.8, 10.82, 3.03], "Si93": [8.71, 6.73, 1.75], "Si94": [11.1, 5.12, 6.33], "Si95": [1.61, 3.51, 10.09], "Si96": [8.48, 4.23, 4.9], "Si97": [3.24, 0.93, 9.39], "Si98": [0.63, 7.24, 4.61], "Si99": [5.74, 4.44, 8.62], "Si100": [2.26, 8.24, 6.82], "Si101": [11.59, 0.11, 5.72], "Si102": [7.28, 11.13, 10.36], "Si103": [10.17, 10.8, 10.03], "Si104": [5.86, 6.1, 2.28], "Si106": [11.55, 9.9, 7.4], "Cr108": [6.49, 0.98, 8.95]}}], "notes_on_the_results": {"warnings": ["HSE06 often shares a hole between two O in silica, as at five of our six sites of Al there, where spin resonance finds it on one."]}}